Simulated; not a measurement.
{"formula": "Ca2MgNi16", "space_group": "R3m", "property": "electric field gradients and quadrupole couplings", "method": {"name": "r²SCAN", "program": "our DFT code", "known_error": "In our tests on 74 crystals, none a known magnet or with a U, 83 quadrupole couplings lay typically 10% from the measured ones, but small ones can be far off, and in four salts with nearly degenerate d orbitals Fe's Mössbauer splittings were mostly 1.6 to 3 times too large."}, "notes": ["The gradients are for atoms at rest. Vzz is the tensor's principal value of largest size. A coupling is the size of eQVzz/h, for the isotope's tabulated quadrupole moment Q (Stone, IAEA, INDC(NDS)-0833, 2021). A site's number counts its element's sites in the structure's order.", "The gradients are those of the magnetic state, whose order, uneven filling of the orbitals or slight distortion can give a site a gradient or an asymmetry that the structure's symmetry forbids. Where it makes a site's atoms differ, the largest is given. An NQR line leaves out the hyperfine field of that order, which would split it.", "The remaining notes are on the crystal's structure and ground state.", "r²SCAN can give a metal moments that are too large, or that the real one lacks, and can choose the wrong order."], "caution": "Some of these results are doubtful; see the notes after them.", "values": {"sites": {"Ca1": {"Vzz_1e21_V_per_m2": 1.36, "asymmetry": 0.0, "isotope": "43Ca", "quadrupole_coupling_size_MHz": 1.35, "highest_NQR_line_MHz": 0.288}, "Ca2": {"Vzz_1e21_V_per_m2": 2.33, "asymmetry": 0.0, "isotope": "43Ca", "quadrupole_coupling_size_MHz": 2.3, "highest_NQR_line_MHz": 0.493}, "Mg": {"Vzz_1e21_V_per_m2": 1.15, "asymmetry": 0.0, "Vzz_axis": "along c (towards a neighbouring Ni)", "isotope": "25Mg", "quadrupole_coupling_size_MHz": 5.55, "highest_NQR_line_MHz": 1.67}, "Ni1": {"Vzz_1e21_V_per_m2": 1.26, "asymmetry": 0.0, "isotope": "61Ni", "quadrupole_coupling_size_MHz": 4.94, "highest_NQR_line_MHz": 2.47}, "Ni2": {"Vzz_1e21_V_per_m2": 1.21, "asymmetry": 0.35, "isotope": "61Ni", "quadrupole_coupling_size_MHz": 4.75, "highest_NQR_line_MHz": 2.42}, "Ni3": {"Vzz_1e21_V_per_m2": -0.99, "asymmetry": 0.82, "isotope": "61Ni", "quadrupole_coupling_size_MHz": 3.88, "highest_NQR_line_MHz": 2.14}, "Ni4": {"Vzz_1e21_V_per_m2": -0.15, "asymmetry": 0.89, "isotope": "61Ni", "quadrupole_coupling_size_MHz": 0.605, "highest_NQR_line_MHz": 0.34}, "Ni5": {"Vzz_1e21_V_per_m2": -1.21, "asymmetry": 0.69, "isotope": "61Ni", "quadrupole_coupling_size_MHz": 4.74, "highest_NQR_line_MHz": 2.55}}}, "structure": {"cell": {"a": 8.312, "c": 11.999}, "sites": [["Ca", "3a", 0, 0, 0], ["Ca", "3a", 0, 0, 0.3068], ["Mg", "3a", 0, 0, 0.5603], ["Ni", "3a", 0, 0, 0.7592], ["Ni", "9b", 0.1646, 0.8354, 0.8354], ["Ni", "9b", 0.1665, 0.8335, 0.1454], ["Ni", "9b", 0.1702, 0.8298, 0.4906], ["Ni", "18c", 0.0385, 0.372, 0.3243]], "relaxed_in": "r²SCAN", "starting_structure": "a calculated one from the Alexandria database"}, "ground_state": {"method": "r²SCAN", "program": "our DFT code", "energy_above_hull_meV_per_atom": 16, "magnetic_order": "ferromagnetic"}, "notes_on_the_results": {"notes": ["The gradient at Ni1, Ni2, Ni3, Ni4 and Ni5 is less sure than the known error says. In our repeats of gradients over 0.3 × 10²¹ V/m² that passed our other checks, our DFT code's and VASP's sizes differed by over a quarter at 17 of 48 sites of Ni and 12 of 44 of Ir, against 4% of all others.", "At Ca1, Ca2, Ni1, Ni2, Ni3, Ni4 and Ni5, a coarser mesh of k-points may change the gradient by up to a quarter, or by 0.04 × 10²¹ V/m² where it is small.", "Where the asymmetry is near 1, Vzz's sign and axis say little."]}, "run_times": {"this_property": ["Our DFT code, r²SCAN single point with electric field gradients, 2 runs (19 atoms, spin-polarised): 3.5 min (500 k-points) and 13 min (864 k-points) on 16 vCPUs (Intel Xeon)."]}}